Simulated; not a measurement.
{"formula": "Mn22NiC6", "space_group": "Fm-3m", "property": "orbital make-up of the electronic states", "method": {"name": "r²SCAN, with Löwdin's projections of the states", "program": "our DFT code", "known_error": "In our tests on 61 crystals, our DFT code and VASP agreed within 0.05 eV on a centre and 1 point on a share nine times in ten, but another choice of orbitals often changes a share by 10 to 60% of itself, and typically moves a centre by 0.1 eV, or by 0.3 for an early metal's d and 0.7 for a metal's p."}, "notes": ["Our DFT code projects the states on free atoms' orbitals, made orthogonal by Löwdin's method, and our own script averages over energy, so counts and shares are approximate.", "A shell's centre is the mean energy of the middle 80% of its filled states, over all its element's atoms, and its marks are the means around their 10% and 90% points. Its count includes its share of the bonds, so a formally empty shell has one too.", "Energies are from the Fermi level, and states are counted down to −12 eV, or −17 for C 2p. A shell may have gaps between its marks, so its centre is a mean and needn't be a level. Weight in a distant band can pull a mark far out, and the centre too.", "Densities of states are of both spins, and are converged to about 5%, except beside narrow peaks and in dips. Those at the Fermi level are averaged over about 0.1 eV, so beside a steep edge they take in its tail.", "The rest of the states lies in shells that aren't named, such as most elements' outer s, or in no orbital, as between the atoms. Most metals' empty p shells aren't projected on, so their neighbours' counts and shares take in part of that weight.", "The remaining notes are on the crystal's structure and ground state.", "A non-collinear magnetic order, of which none was calculated, may be lower.", "r²SCAN can give a metal moments that are too large, or that the real one lacks, and can choose the wrong order.", "r²SCAN's large moments on Mn made several metals' volumes over 5% too large in our tests."], "caution": "The crystal's structure or ground state is in some doubt; see the notes after the results.", "values": {"filled_shells": {"Mn 3d": {"electrons_per_atom": 5.7, "centre_eV": -2.9, "lower_mark_eV": -5.1, "upper_mark_eV": -0.8}, "Ni 3d": {"electrons_per_atom": 8.9, "centre_eV": -2.05, "lower_mark_eV": -3.9, "upper_mark_eV": -0.9}, "C 2p": {"electrons_per_atom": 3.6, "centre_eV": -5.27, "lower_mark_eV": -7.1, "upper_mark_eV": -2.3}}, "states_at_the_fermi_level_per_eV_per_atom": 0.52, "mean_states_per_eV_per_atom_in_ranges_from_the_fermi_level": {"−1.5 to 0 eV": 0.74, "−0.3 to 0 eV": 0.61, "0 to 0.3 eV": 0.62, "0 to 1.5 eV": 0.89}, "shares_at_the_fermi_level_percent": {"Mn 3d": 83, "C 2p": 4, "Ni 3d": 2, "the rest": 11}, "states_at_the_fermi_level_per_eV_per_atom_of_its_element": {"Mn 3d": 0.57, "Ni 3d": 0.33, "C 2p": 0.092}}, "structure": {"cell": {"a": 10.694}, "sites": [["Mn", "8c", 0.25, 0.25, 0.25], ["Mn", "32f", 0.383, 0.383, 0.383], ["Mn", "48h", 0, 0.1682, 0.1682], ["Ni", "4a", 0, 0, 0], ["C", "24e", 0.2829, 0, 0]], "relaxed_in": "r²SCAN", "starting_structure": "a calculated one from the Alexandria database"}, "ground_state": {"method": "r²SCAN", "program": "our DFT code", "energy_above_hull_meV_per_atom": 76, "magnetic_order": "antiferromagnetic"}, "notes_on_the_results": {"notes": ["Within 1.5 eV of the Fermi level the density of states, per eV and atom and averaged over about 0.1 eV, is highest (1.27) at +1.40 eV. Within 1.5 eV of the Fermi level it is lowest (0.52) at the Fermi level.", "The remaining notes are on the crystal's structure and ground state.", "In its magnetic order, a distortion strains the crystal by up to 1.0% and shifts atoms by up to 0.08 Å, which is averaged out in the structure that is given."]}, "run_times": {"this_property": ["Our DFT code, r²SCAN single point with density of states (29 atoms, 6×6×6 k-mesh, 11×11×11 k-mesh for the density of states, spin-polarised): 45 min on 16 vCPUs (Intel Xeon)."]}}